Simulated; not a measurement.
{"formula": "BaTe2", "space_group": "I4/mcm", "property": "point defect", "of": {"defect": "Se on Te's site"}, "method": {"name": "r²SCAN+rVV10 supercell at one k-point, searched from several starting structures in PBEsol, corrected for its size, and set against HSE06's band edges", "program": "VASP 6.6.1, with our DFT code for the band edges and the permittivity, and pydefect 0.10.1 for the correction", "known_error": "This sort of defect wasn't checked systematically, but donors' levels deeper than 0.1 eV were 0.4 eV from measured ones on average, and anion vacancies' 0.6 eV; formation energies were 0.5 eV off for Schottky and Frenkel pairs, nearly all in halides, and a like calculation of neutral oxygen vacancies was 0.8 eV off."}, "notes": ["Charges from +2 to −2 were calculated, in a supercell of 48 atoms whose images lie 13.5 Å apart. There, at one mean-value k-point, away from Γ, VASP relaxed 15 defect structures with PBEsol, and then, with r²SCAN+rVV10, the best at each charge that the defect held. A relaxation stops, often at its first step in the second functional, once it is predicted to gain under 4 meV more in the first or 8 meV in the second, and that gain is counted. One that runs out of steps may have up to 50 meV left. The size correction (after Kumagai and Oba) uses a static permittivity of 9.6 to 11.8 by axis.", "The remaining notes are on the crystal's structure and ground state.", "Without spin–orbit coupling, a narrow gap in r²SCAN+rVV10 of a compound of Sb, Te, Hg or Tl can be too wide as well as too narrow."], "caution": "The crystal's structure or ground state is in some doubt; see the notes after the results.", "values": {"host_band_gap_eV": 1.12, "stable_charges": [0, -1], "transition_levels": [{"charges": "0/-1", "above_valence_band_eV": 1.0, "below_conduction_band_eV": 0.12}], "formation_energy_with_fermi_level_at_valence_band_top_eV": {"0": 0.31, "-1": 1.31, "-2": 2.56}, "formation_energy_with_fermi_level_in_mid_gap_eV": 0.31, "growth_for_these_energies": {"favours_the_defect": "most", "chemical_potentials_from_elements_at_0_K_eV": {"Se": -0.57, "Te": -0.04}, "in_equilibrium_with": ["solid BaTe₃ from the Materials Project", "solid BaSe from the Materials Project"]}, "unpaired_electrons": {"0": 0, "-1": 1}}, "structure": {"cell": {"a": 7.204, "c": 8.925}, "sites": [["Ba", "4a", 0, 0, 0.25], ["Te", "8h", 0.1368, 0.6368, 0]], "relaxed_in": "r²SCAN+rVV10", "starting_structure": "a calculated one from the Materials Project"}, "ground_state": {"method": "r²SCAN+rVV10", "program": "our DFT code", "energy_above_hull_meV_per_atom": 0, "magnetic_order": "none"}, "notes_on_the_results": {"notes": ["Aligned by the mean electrostatic potential, HSE06's valence-band top lies 0.22 eV below r²SCAN+rVV10's, and its conduction-band bottom 0.23 eV above r²SCAN+rVV10's, whose gap is 0.67 eV with the supercell's settings. These values leave out spin–orbit coupling, which narrows the ground state's gap by 0.05 eV. Unless it is said below, a deep level stays put while those edges move, so its depth changes by that edge's shift.", "At a charge of 0, it has 1 Te at 2.61 Å, where Te had 1 Te at 2.79 Å. At a charge of −1, with one unpaired electron and 83% of the atoms' spin on one Se and one Te, it has 1 Te at 3.05 Å and 4 Ba at 3.32 Å, where Te had 1 Te at 2.79 Å, and lies 0.4 Å off the site.", "At a charge of −2, where it isn't stable, the last carriers may be the band's own, which only so small a cell holds near the defect. The level (0/−1) lies inside r²SCAN's own conduction band, and would leave the gap if it moved with that edge to HSE06's. An electron that might trap itself beside it wasn't sought. Only the nearest neighbours are listed, so longer bonds may be left out.", "The remaining notes are on the crystal's structure and ground state.", "Learned potentials relaxed some other structures of this formula and put them higher, and DFT didn't calculate them, so one may still be lower."]}, "run_times": {"this_property": ["Our DFT code, r²SCAN single point, 2 runs (6 atoms): 7 s (75 k-points) and 7 s (192 k-points) on 4 vCPUs (AMD EPYC).", "Our DFT code, r²SCAN single point with band energies, 3 runs (6 atoms, 5×5×5 k-mesh): from 7 s (bands at 11 k-points) to 12 s (bands at 59 k-points) on 4 vCPUs (AMD EPYC), summing to 27 s.", "Our DFT code, HSE06 single point with band energies (6 atoms, 75 k-points, bands at 5 k-points): 80 s on 16 vCPUs (AMD EPYC).", "Our DFT code, r²SCAN DFPT Γ-point phonons, permittivity and Born charges with their ground state (6 atoms, 75 k-points, 7×7×7 k-mesh for the density and further k-points of its own for the field's response): 44 s on 16 vCPUs (AMD EPYC).", "pydefect, finite-size charge corrections, 14 runs: 2 s each on 4 vCPUs (AMD EPYC), summing to 28 s.", "Its runs, timed or not, include those on the perfect crystal, and any on an element, but not those behind its hull of competing phases."]}}